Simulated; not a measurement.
{"formula": "La12ZnSn3", "space_group": "P4/mmm", "property": "orbital make-up of the electronic states", "method": {"name": "r²SCAN, with Löwdin's projections of the states", "program": "our DFT code", "known_error": "In our tests on 61 crystals, our DFT code and VASP agreed within 0.05 eV on a centre and 1 point on a share nine times in ten, but another choice of orbitals often changes a share by 10 to 60% of itself, and typically moves a centre by 0.1 eV, or by 0.3 for an early metal's d and 0.7 for a metal's p."}, "notes": ["Our DFT code projects the states on free atoms' orbitals, made orthogonal by Löwdin's method, and our own script averages over energy, so counts and shares are approximate.", "A shell's centre is the mean energy of the middle 80% of its filled states, over all its element's atoms, and its marks are the means around their 10% and 90% points. Its count includes its share of the bonds, so a formally empty shell has one too.", "In our tests against measurement (in arXiv:1505.05245 and arXiv:2007.11150), r²SCAN put the d states of Zn and Cd 1.6 to 3.2 eV too high.", "Energies are from the Fermi level, and states are counted down to −12 eV, or −17 for La 5d, Zn 3d, Sn 5s and Sn 5p. A shell may have gaps between its marks, so its centre is a mean and needn't be a level. Weight in a distant band can pull a mark far out, and the centre too.", "Densities of states are of both spins, and are converged to about 5%, except beside narrow peaks and in dips. Those at the Fermi level are averaged over about 0.1 eV, so beside a steep edge they take in its tail.", "The rest of the states lies in shells that aren't named, such as most elements' outer s, or in no orbital, as between the atoms. Most metals' empty p shells aren't projected on, so their neighbours' counts and shares take in part of that weight.", "The d shell of La is wide enough to take in part of the neighbours' states, so its weight in the filled states and at the Fermi level can be too high.", "The f shell of La is empty in the free atom, so its count is mixed in from other states, and its weight in the filled states and at the Fermi level depends much on the projection.", "These states are calculated without spin–orbit coupling, which would split Sn 5p."], "caution": "The crystal's structure or ground state is in some doubt; see the notes after the results.", "structure": {"cell": {"a": 5.037, "c": 20.036}, "sites": [["La", "1a", 0, 0, 0], ["La", "1b", 0, 0, 0.5], ["La", "2g", 0, 0, 0.2462], ["La", "4i", 0, 0.5, 0.1218], ["La", "4i", 0, 0.5, 0.3739], ["Zn", "1c", 0.5, 0.5, 0], ["Sn", "1d", 0.5, 0.5, 0.5], ["Sn", "2h", 0.5, 0.5, 0.2471]], "relaxed_in": "r²SCAN", "starting_structure": "a calculated one from the Alexandria database"}, "values": {"filled_shells": {"La 5d": {"electrons_per_atom": 2.3, "centre_eV": -1.15, "lower_mark_eV": -3.5, "upper_mark_eV": -0.2}, "La 4f": {"electrons_per_atom": 0.1, "centre_eV": -0.85, "lower_mark_eV": -2.4, "upper_mark_eV": -0.1}, "Zn 3d": {"electrons_per_atom": 10.0, "centre_eV": -6.7, "lower_mark_eV": -6.7, "upper_mark_eV": -6.7}, "Sn 5s": {"electrons_per_atom": 1.3, "centre_eV": -7.1, "lower_mark_eV": -7.4, "upper_mark_eV": -6.7}, "Sn 5p": {"electrons_per_atom": 2.8, "centre_eV": -1.87, "lower_mark_eV": -2.6, "upper_mark_eV": -1.0}}, "states_at_the_fermi_level_per_eV_per_atom": 1.29, "mean_states_per_eV_per_atom_in_ranges_from_the_fermi_level": {"−1.5 to 0 eV": 1.0, "−0.3 to 0 eV": 1.13, "0 to 0.3 eV": 1.28, "0 to 1.5 eV": 1.38}, "shares_at_the_fermi_level_percent": {"La 5d": 77, "La 4f": 9, "Sn 5p": 6, "the rest": 9}, "states_at_the_fermi_level_per_eV_per_atom_of_its_element": {"La 5d": 1.32, "La 4f": 0.15, "Zn 3d": 0.013, "Sn 5s": 0.02, "Sn 5p": 0.38}}, "ground_state": {"method": "r²SCAN", "program": "our DFT code", "energy_above_hull_meV_per_atom": 29, "magnetic_order": "ferromagnetic", "kind_of_order_is_decided_in_this_method": false}, "notes_on_the_results": {"notes": ["Within 1.5 eV of the Fermi level the density of states, per eV and atom and averaged over about 0.1 eV, is highest (1.84) at +1.05 eV. Within 1.5 eV of the Fermi level it is lowest (0.76) at −1.15 eV.", "The remaining notes are on the crystal's structure and ground state.", "The magnetic order is undecided, since the lowest states are too close to rank with confidence. DFT often gives a metal weak moments that the real one lacks, so this one's may not be real."]}, "run_times": {"this_property": ["Our DFT code, r²SCAN single point with density of states, 2 runs (16 atoms, 676-point k-mesh for the density of states, spin-polarised): 75 s (147 k-points) and 1.9 min (363 k-points) on 16 vCPUs (AMD EPYC)."]}}